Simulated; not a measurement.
{"formula": "Np2Sb", "space_group": "P6_3/mmc", "property": "optical response and colour of a metal", "method": {"name": "r²SCAN", "program": "dft", "known_error": "In our tests on 21 metals, its reflectance near 633 nm missed the measured one by 4 percentage points in the median, but by 19 to 28 in copper, TiN and AuAl₂, and in an earlier test by 38 in VN."}, "notes": ["The spectrum is that of independent particles, without local fields or spin–orbit coupling. The free electrons' damping isn't calculated, but taken as 0.1 eV. The transitions between bands are smeared by 0.1 eV, and their lifetimes, which would smooth peaks and dips, are left out.", "A reflectance is a flat surface's at normal incidence, and the colour is that of its mirror reflection in daylight. They and ε are means over polarisations. The film is free-standing and has that mean ε, and the sunlight is AM1.5G. The sphere is far smaller than the wavelength, and a value for a range is a mean over photon energy.", "These are the figures of the magnetic order that is given, and can change much with that order. The plasma energy and colour can be far off if the moments are false. Correlation, which makes the electrons of a narrow f band heavier, is left out, so the real plasma energies are probably lower. r²SCAN misplaces the f levels of Np, so the transitions from or to them are unreliable.", "The lowest plasmon is taken as the first energy at which ε₁ rises through zero with an ε₂ under 2, or under 5 if that zero is sharp. The strongest peak of energy loss can lie far higher. Over 8 eV ε₁ often grazes zero, so the plasmon can be many eV wide, and another zero could have counted. Its energy hasn't been tested against measurement.", "The remaining notes are on the crystal's structure and ground state.", "A partly filled 5f shell has several states in r²SCAN, and a calculation can end in one that is up to 0.1 eV per atom above the lowest, with another gap and another ranking of the magnetic orders. In our tests, r²SCAN's volumes for metals with moments on uranium, plutonium or americium ran from 6% too small to 15% too large.", "The ground state's moments on neptunium are the spins alone, without the orbital moments that spin–orbit coupling brings. The real moments on neptunium, and their order, may be quite different, and in many such metals they vanish.", "DFT can miss strong correlation in the 5f bands of neptunium, so the real states at the Fermi level may be quite different."], "caution": "The crystal's structure or ground state is in some doubt; see the notes after the results.", "structure": {"cell": {"a": 3.593, "c": 11.816}, "sites": [["Np", "4f", "1/3", "2/3", 0.0545], ["Sb", "2b", 0, 0, 0.25]], "relaxed_in": "r²SCAN", "starting_structure": "a guess, made by putting other elements into another crystal's structure, and relaxing or resizing it with learned potentials"}, "values": {"unscreened_plasma_energy_of_free_electrons_eV": 2.4, "least_unscreened_plasma_energy_over_polarisations_eV": 1.84, "polarisation_of_plasmon_and_onset": "across c", "lowest_plasmon_eV": 15.76, "interband_onset_eV": null, "reflectance_percent": {"450 nm": 50, "550 nm": 53, "633 nm": 53, "650 nm": 53}, "permittivity_at_633_nm": {"ε1": 9.1, "ε2": 24}, "interband_ε2": {"0.5 eV": 53, "0.75 eV": 53, "1 eV": 41, "1.25 eV": 30, "1.5 eV": 25, "2 eV": 25, "3 eV": 19, "5 eV": 15}, "colour_CIELAB": {"L*": 78, "a*": -1, "b*": 3, "C*": 3}, "sunlight_absorbed_by_an_opaque_piece_percent": 45, "daylight_through_a_10_nm_film_percent": 18, "width_of_hyperbolic_range_eV": 0.0, "absorption_of_a_small_sphere_in_water_um2_per_um3": {"400 to 700 nm": 11, "700 to 1350 nm": 4.2}, "mean_interband_ε2_from_800_to_2500_nm": 40}, "ground_state": {"method": "r²SCAN", "program": "dft", "energy_above_hull_meV_per_atom": 372, "magnetic_order": "antiferromagnetic"}, "notes_on_the_results": {"notes": ["The free electrons' plasma energy is 2.40 eV (2.6 across c and 1.8 along c). The plasmon is given for light polarised across c, where the crystal conducts best. That polarisation's ε₁ first rises through zero at 0.33 eV, but with an ε₂ of 80 that is too damped to count as a plasmon. The lowest zero that is sharp, or has little loss, is the plasmon at 15.76 eV.", "Up to 8 eV, the mean ε₂ of the transitions between bands has a local peak of 17 at 4.8 eV. For light polarised across c, the ε₂ of the transitions between bands is already over 1 at 0.3 eV, the lowest energy that is looked at, so no onset is given. A clear window, in which it stays under 1 just above the plasmon, is looked for only where the plasmon lies under 5 eV.", "At 633 nm, depending on the polarisation, it reflects 52% across c and 54% along c, a contrast of 2 points.", "The absorption of a small sphere of it in water has no strong, clear peak between 0.5 and 5 eV, but rises to 34 μm² per μm³ by 5 eV. The sphere's plasmon needs ε₁ near −3.5 and a small ε₂.", "From 3.53 eV to 4.08 eV, ε₁ is negative for one polarisation and positive for another. But to count as hyperbolic it has to be larger in size than ε₂ in both, and no such range is 0.05 eV wide. Within that stretch it comes nearest at 3.72 eV, where ε is −1.5 + 17i across c and 3.5 + 15i along c.", "The remaining notes are on the crystal's structure and ground state.", "Another structure of this formula, one built by analogy in space group C2/m, lies 284 meV per atom below the crystal.", "Only some starts reach its moments, and DFT often gives such a metal moments that the real one lacks, so this one's may not be real.", "Spin–orbit coupling takes the ground state's density of states at the Fermi level from 1.47 to 1.93 per eV per atom. So large a change may come from a sharp peak, and is then unreliable.", "The moments vanish in a run with spin–orbit coupling, so the magnetic order that is given may exist only without it."]}, "run_times": {"this_property": ["r²SCAN single point with independent-particle optics (6 atoms, 980 k-points, 86 empty bands, k·p interpolation between the k-points, spin-polarised): 71 min on 4 vCPUs (Intel Xeon)."]}}